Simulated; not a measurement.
{"formula": "Bi5Nb3O15", "space_group": "Pnc2", "property": "point defect", "of": {"defect": "O vacancy", "site": ["O", "4c", 0.4804, 0.2458, 0.3635]}, "method": {"name": "HSE06 supercell at one k-point, with the atoms held where r²SCAN+rVV10 left them after a search in PBEsol, and corrected for its size", "program": "VASP 6.6.1, with our DFT code for the band gap and the permittivities, and pydefect 0.10.1 for the correction", "known_error": "Seven anion vacancies' levels were 0.5 eV from measured ones on average."}, "notes": ["The remaining notes are on the crystal's structure and ground state.", "The gap in r²SCAN+rVV10 is typically 20 to 30% too narrow, by our tests."], "caution": "Some of these results are doubtful; see the notes after them.", "structure": {"cell": {"a": 21.428, "b": 5.459, "c": 5.53}, "sites": [["Bi", "2a", 0, 0, 0], ["Bi", "4c", 0.257, 0.0097, 0.0581], ["Bi", "4c", 0.3765, 0.5206, 0.0155], ["Nb", "2b", 0.5, 0, 0.0751], ["Nb", "4c", 0.1093, 0.0004, 0.5808], ["O", "2a", 0, 0, 0.6177], ["O", "4c", 0.0904, 0.771, 0.8681], ["O", "4c", 0.0885, 0.2445, 0.853], ["O", "4c", 0.1919, 0.0082, 0.5864], ["O", "4c", 0.3063, 0.7496, 0.3251], ["O", "4c", 0.3084, 0.2444, 0.3134], ["O", "4c", 0.4117, 0.5922, 0.6356], ["O", "4c", 0.4804, 0.2458, 0.3635]], "relaxed_in": "r²SCAN+rVV10", "starting_structure": "a calculated one from the Materials Project"}, "values": {"host_band_gap_eV": 2.56, "stable_charges": [2, 1, 0], "further_charges_may_be_stable": true, "transition_levels": [{"charges": "+2/+1", "above_valence_band_eV": 2.54, "below_conduction_band_eV": 0.01, "kind": "shallow donor"}, {"charges": "+1/0", "above_valence_band_eV": 2.56, "below_conduction_band_eV": 0.0, "kind": "shallow donor"}]}, "ground_state": {"method": "r²SCAN+rVV10", "program": "our DFT code", "energy_above_hull_meV_per_atom": 14, "magnetic_order": "none"}, "notes_on_the_results": {"notes": ["The perfect crystal gains by a distortion that a defect or a carrier set off in another calculation, so it is probably unstable at 0 K, and these numbers are for the undistorted form.", "Charges from +2 to 0 were calculated, in a supercell of 184 atoms whose images lie 11.1 Å apart. There, at one mean-value k-point, away from Γ, VASP relaxed eight defect structures with PBEsol, and then, with r²SCAN+rVV10, the best at each charge that the defect held. A relaxation stops, often at its first step in the second functional, once it is predicted to gain under 4 meV more in the first or 8 meV in the second, and that gain is counted. One that runs out of steps may have up to 50 meV left. The size correction (after Kumagai and Oba) uses a static permittivity taken as 26 to over 200 by axis. In our DFT code's perturbation theory with r²SCAN a polar vibration is imaginary, at 133i cm⁻¹, so the crystal has no static permittivity of its own, and that vibration is taken as real and very soft. Of three sites it is on the one that is lowest at a charge of +2, by 2.49 and 2.52 eV in PBEsol. Its other charges were started only there, and on another site its levels may differ. Of the eight sites that O has, only three were calculated.", "VASP then ran HSE06 on two of the defect's structures and on the perfect cell, with the atoms held. Those are the states that were stable in r²SCAN or might become so, and the hybrid hasn't tested any other charge. The valence-band top is the perfect cell's highest level, moved by r²SCAN's step from its k-point to the true top, and the gap of 2.6 eV is HSE06's by our DFT code. These values leave out spin–orbit coupling, which widens the ground state's gap by 0.09 eV.", "As the Fermi level rises through the gap, the defect's charge goes from +2 to +1, then 0. (+2/+1) is shallow: no deeper state of its electron was found, and a hydrogen-like model with a calculated band mass of 0.84 free-electron masses binds it by roughly 0.012 eV. (+1/0) is shallow: no deeper state of its electron was found, and a hydrogen-like model with a calculated band mass of 0.84 free-electron masses binds it by under 0.01 eV. No negative state was found to be stable in the gap.", "Counting from the valence-band top, the study from r²SCAN+rVV10's energies, in the same gap, has (+2/+1) shallow, about 0.012 eV from the conduction-band bottom by a hydrogen-like model; (+1/0) shallow, under 0.01 eV from the conduction-band bottom by a hydrogen-like model.", "At a charge of +2, its 2 nearest Nb (at first 1.86 to 2.13 Å away) move by 0.1 to 0.5 Å outwards.", "In HSE06 some of the charge is in a band at a charge of +1, so that state is left out.", "No run was made at a negative charge, since the search stops where PBEsol shows no level of the defect's own for more electrons, so such a state isn't ruled out.", "These further numbers aren't settled. A state at a charge of +1 isn't counted, since some of the charge is in a band. If it is counted, then by HSE06's own states, at +2 and +1, (+2/+1) lies 4.84 eV inside the conduction band. A level so far inside a band says little of the defect, since one of its two states is then far from the lowest at its charge. The energy of so spread an electron depends on the cell. At its one k-point, the perfect crystal's lowest empty level lies 0.00 eV above the conduction-band bottom, and the electron gains up to 0.05 eV by exchange with itself.", "A shallow level's depth isn't the hybrid's own, since the model takes its mass and permittivity from the study in r²SCAN. In such a compound of Bi and Nb, HSE06's gap may be too wide as well as too narrow, and the levels' depths err with it."]}, "run_times": {"this_property": ["Our DFT code, r²SCAN single point (46 atoms, 16 k-points): 37 s on 4 vCPUs (AMD EPYC).", "Our DFT code, r²SCAN single point (46 atoms, 64 k-points): 38 s on 16 vCPUs (AMD EPYC).", "Our DFT code, r²SCAN single point with band energies, 2 runs (46 atoms, 16 k-points): 26 s (bands at 10 k-points) and 49 s (bands at 50 k-points) on 16 vCPUs (AMD EPYC).", "Our DFT code, r²SCAN single point with band energies (46 atoms, 36 k-points, bands at 4 k-points): 58 s on 4 vCPUs (Intel Xeon 6975P-C).", "Our DFT code, HSE06 single point with band energies (46 atoms, 18 k-points, bands at 2 k-points): 6.9 min on 32 vCPUs (AMD EPYC).", "Our DFT code, r²SCAN DFPT Γ-point phonons, permittivity and Born charges with their ground state (46 atoms, 24 k-points, further k-points of its own for the field's response): 6.6 min on 16 vCPUs (AMD EPYC).", "pydefect, finite-size charge corrections, 8 runs: 4 to 6 s each on 4 vCPUs (AMD EPYC), summing to 45 s.", "Its runs, timed or not, include those on the perfect crystal, and the semilocal search for the defect's structures."]}}